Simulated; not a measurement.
{"material": "amorphous SiO₂/largely crystalline HfO₂ with an oxide layer of 75% Ga and 25% Ba", "family": "dipole layers between amorphous silica and largely crystalline hafnia", "design": {"dopant": "Ga", "codopant": "Ba", "share": 25}, "added_cations_1e14_per_cm2": {"Ba": 1.81, "Ga": 5.44}, "method": "Learned potentials made this structure. NEP89 quenched the two films, and PET-MAD relaxed them, and then, with every mass set to 25 u, melted the middle of the stack at 5000 K, held it at 3200 K for 4.5 ps, cooled it to 1400 K in 9 ps and then to 100 K, and relaxed it. r²SCAN at 500 eV (PAW, Γ point, dipole correction) then relaxed it for up to 12 steps, towards 0.12 eV/Å. Atoms tagged 0 stayed where the potentials put them, and those tagged 2 moved as one body. The undoped stacks' and crystalline oxides' values were calculated beforehand in the DFT code, with the same PAW files. A threshold shift is the vacuum step of a blank, which is the same stack with a layer of HfO₂, less this stack's.", "check_against_measurements": "This method missed its check: for six elements, differences between mean shifts were 0.32 V off, where 0.25 was allowed and predicting no change gives 0.44. That supports a large change's direction, and not its size. The other quantities are unchecked. No measured shift was compared for Ba. No measured shift was compared for Ga.", "limits": "There is no silicon channel, gate metal or fixed charge, and the layer was put at the interface by hand. The potentials have no explicit long-range electrostatics. PET-MAD's energies favour large dipoles more than r²SCAN's do, so it probably exaggerates differences between layers. The slab's free faces can set its gap. The melt's height is fixed by an assumed volume for each oxide, which the added thickness mostly repeats.", "note": "This is one small glass. Its step scatters from glass to glass by 0.6 to 1.2 V, depending on the layer, so only the mean of many is a prediction. A state's shares are as the DFT code divides it among the atoms, and another division would give other shares.", "zero_of_the_shifts": "The blank only adds HfO₂ to HfO₂, which should shift nothing, yet its vacuum step lies 0.26 ± 0.05 V from that of the stack with no layer, for an unknown cause. So the zero of these shifts is unsure by about that much, and those from the blank were mostly more negative than the measured ones.", "threshold_shift_of_all_cells_V": {"mean": -0.39, "standard_error": 0.079, "cells": 128, "mean_from_the_stack_with_no_layer": -0.126}, "r2SCAN": {"vacuum_step_hafnia_less_silica_eV": -1.193, "slab_gap_eV": 4.019, "highest_filled_state_shares": {"Si": 0.01, "O": 0.94, "Hf": 0.04, "Ga": 0.02, "Ba": 0.0}, "lowest_empty_state_shares": {"Si": 0.02, "O": 0.6, "Hf": 0.1, "Ga": 0.22, "Ba": 0.05}, "threshold_shift_V": 0.232, "largest_force_left_eV_per_angstrom": 0.1, "dopants": {"Ba": {"effective_coordination_number": 6.81, "oxygen_bond_angstrom": 2.797, "share_of_its_oxygens_on_Si": 0.43, "share_of_its_oxygens_on_Hf": 0.64}, "Ga": {"effective_coordination_number": 4.03, "oxygen_bond_angstrom": 1.862, "share_of_its_oxygens_on_Si": 0.11, "share_of_its_oxygens_on_Hf": 0.83}}, "Si_O_Si_bridges": 44, "oxygens_on_one_Si": 8, "O_O_bonds": 0}, "structure_from_the_learned_potentials": {"cell_angstrom": [10.5, 10.5, 29.0], "elements": "Si O Si O O Si Si O Si O O O O Si O Si O O O O Si O Si O O Si Si Si O O O O Si O O Si O O O Si O O O Si O Si O O O O O O O Si Si O O O O O O O Si Si Si O Si O O Si O O Hf Hf Hf Hf Hf O O O Hf Hf O Hf Hf O O O O O O Hf O O O O O O Hf Hf O Hf O O O O O O Hf O O O Hf O Hf O Hf Hf O O O O O Hf O Hf O O O O O Hf Hf O Hf Hf O O O O O O O O O Ga O O Ga O Ga O O Ba O Ga O O O O Ba Ga Ga", "tags": "1111001010010000000001011110000101010010101000101011001100011111111100112221222221112211211212121111121211121212221211212212121212211221211121221111111111111111111", "positions_angstrom": [[7.076, 4.736, 9.203], [4.885, 2.762, 12.354], [0.408, 1.362, 11.684], [0.322, 0.025, 12.678], [0.617, 8.298, 5.855], [5.634, 7.336, 8.536], [5.35, 4.111, 11.568], [6.863, 6.361, 8.986], [0.995, 9.081, 12.316], [8.092, 10.269, 7.932], [0.619, 5.64, 5.991], [4.888, 8.156, 9.694], [3.835, 1.949, 5.365], [0.667, 4.243, 6.821], [4.625, 6.351, 7.71], [8.202, 0.136, 6.337], [4.425, 3.103, 7.607], [7.179, 9.641, 5.525], [0.771, 4.534, 8.42], [8.822, 2.155, 8.566], [4.677, 1.736, 8.445], [5.773, 4.123, 9.982], [8.435, 2.931, 7.199], [2.384, 0.427, 9.382], [7.925, 10.244, 13.12], [3.008, 6.244, 11.768], [3.144, 1.008, 10.662], [1.352, 7.004, 6.451], [7.817, 1.752, 6.214], [5.42, 7.312, 5.364], [9.778, 3.491, 6.499], [1.286, 9.056, 10.688], [3.579, 0.453, 6.008], [6.077, 9.059, 11.811], [2.006, 3.444, 6.388], [4.644, 8.814, 11.142], [9.753, 10.49, 5.857], [1.272, 7.04, 8.085], [3.696, 7.712, 11.825], [5.799, 8.831, 5.93], [3.92, 10.256, 11.332], [2.869, 7.014, 5.903], [2.029, 1.662, 11.627], [7.788, 0.97, 8.98], [6.238, 1.427, 8.769], [0.658, 9.84, 6.353], [8.282, 4.333, 10.2], [2.009, 0.063, 5.798], [10.082, 6.53, 10.065], [0.725, 9.852, 7.962], [7.763, 0.313, 10.5], [8.436, 8.308, 11.21], [3.978, 0.544, 7.586], [3.627, 3.347, 6.211], [2.151, 7.332, 14.416], [10.474, 0.725, 10.218], [5.976, 8.555, 7.523], [4.214, 4.76, 5.612], [7.401, 4.099, 7.722], [2.375, 6.19, 13.266], [0.043, 7.806, 12.478], [4.107, 2.043, 9.931], [9.485, 7.086, 11.488], [0.916, 5.984, 9.281], [7.583, 9.639, 11.641], [6.604, 4.641, 12.447], [0.996, 10.186, 9.502], [9.051, 5.839, 12.423], [4.566, 9.791, 5.447], [4.319, 6.324, 6.107], [10.007, 2.614, 12.047], [2.035, 5.985, 10.478], [6.817, 4.423, 22.105], [9.404, 2.67, 23.203], [4.154, 9.672, 23.196], [5.448, 6.248, 19.333], [9.407, 9.669, 23.201], [8.258, 0.923, 23.629], [5.408, 6.171, 21.62], [2.686, 6.172, 21.816], [1.57, 4.423, 22.107], [8.022, 7.976, 18.245], [4.01, 0.818, 19.785], [0.185, 2.938, 19.296], [9.404, 6.168, 23.202], [5.448, 4.426, 23.579], [9.522, 7.687, 19.527], [8.9, 2.249, 18.891], [0.198, 7.925, 23.569], [1.374, 6.742, 17.774], [0.728, 7.018, 15.109], [1.571, 7.923, 22.099], [6.716, 9.565, 17.911], [8.256, 4.423, 23.631], [6.086, 4.364, 19.842], [0.197, 4.418, 23.577], [9.22, 4.377, 15.647], [0.093, 1.658, 15.249], [5.226, 9.648, 19.356], [8.504, 3.994, 12.114], [6.637, 0.88, 19.891], [6.82, 7.918, 22.101], [6.049, 1.972, 17.606], [2.684, 2.675, 21.819], [9.233, 9.888, 18.205], [1.104, 2.266, 17.702], [3.256, 7.499, 15.61], [0.159, 2.665, 21.621], [5.275, 2.509, 19.497], [7.938, 6.169, 21.809], [6.579, 7.947, 19.964], [5.405, 2.681, 21.62], [6.821, 0.923, 22.101], [2.683, 9.673, 21.808], [2.607, 0.953, 18.246], [5.447, 0.924, 23.568], [4.09, 2.651, 14.17], [7.803, 0.891, 18.039], [8.258, 7.916, 23.629], [6.753, 6.429, 17.876], [7.933, 2.674, 21.814], [3.007, 7.926, 23.626], [4.152, 7.956, 18.914], [4.154, 2.674, 23.206], [1.164, 0.945, 19.909], [1.568, 0.922, 22.102], [1.749, 4.427, 16.342], [3.007, 0.921, 23.627], [1.408, 4.448, 20.048], [0.156, 9.674, 21.615], [5.448, 7.923, 23.572], [0.009, 5.718, 16.482], [0.504, 6.224, 19.537], [3.007, 4.426, 23.636], [4.156, 6.173, 23.205], [0.319, 9.506, 19.458], [5.406, 9.668, 21.613], [2.248, 2.933, 14.029], [7.878, 2.704, 13.831], [1.508, 7.976, 20.053], [0.163, 6.168, 21.622], [4.218, 10.21, 17.562], [0.198, 0.918, 23.575], [7.93, 9.67, 21.819], [4.111, 5.116, 11.693], [4.938, 0.966, 16.485], [4.64, 3.989, 15.531], [1.508, 9.786, 17.877], [3.102, 7.331, 17.461], [3.176, 1.644, 16.156], [9.089, 2.607, 15.262], [3.656, 2.982, 18.42], [10.037, 4.853, 18.38], [10.388, 9.598, 15.629], [1.99, 8.811, 13.61], [1.522, 2.657, 15.715], [9.044, 7.224, 16.682], [5.417, 1.013, 14.711], [4.062, 5.718, 17.872], [8.062, 1.07, 15.944], [6.812, 5.476, 15.445], [7.195, 1.0, 14.202], [3.485, 4.209, 17.019]]}, "structure_after_r2SCAN": {"cell_angstrom": [10.5, 10.5, 29.0], "elements": "Si O Si O O Si Si O Si O O O O Si O Si O O O O Si O Si O O Si Si Si O O O O Si O O Si O O O Si O O O Si O Si O O O O O O O Si Si O O O O O O O Si Si Si O Si O O Si O O Hf Hf Hf Hf Hf O O O Hf Hf O Hf Hf O O O O O O Hf O O O O O O Hf Hf O Hf O O O O O O Hf O O O Hf O Hf O Hf Hf O O O O O Hf O Hf O O O O O Hf Hf O Hf Hf O O O O O O O O O Ga O O Ga O Ga O O Ba O Ga O O O O Ba Ga Ga", "tags": "1111001010010000000001011110000101010010101000101011001100011111111100112221222221112211211212121111121211121212221211212212121212211221211121221111111111111111111", "positions_angstrom": [[7.061, 4.739, 9.192], [4.974, 2.687, 12.272], [0.442, 1.433, 11.62], [0.287, 0.09, 12.584], [0.617, 8.298, 5.855], [5.634, 7.336, 8.536], [5.356, 4.079, 11.539], [6.863, 6.361, 8.986], [0.922, 9.134, 12.226], [8.092, 10.269, 7.932], [0.619, 5.64, 5.991], [4.852, 8.149, 9.672], [3.835, 1.949, 5.365], [0.667, 4.243, 6.821], [4.625, 6.351, 7.71], [8.202, 0.136, 6.337], [4.425, 3.103, 7.607], [7.179, 9.641, 5.525], [0.771, 4.534, 8.42], [8.822, 2.155, 8.566], [4.677, 1.736, 8.445], [5.738, 4.146, 9.946], [8.435, 2.931, 7.199], [2.436, 0.35, 9.376], [7.94, 10.11, 13.062], [3.008, 6.186, 11.728], [3.178, 0.952, 10.649], [1.352, 7.004, 6.451], [7.817, 1.752, 6.214], [5.42, 7.312, 5.364], [9.778, 3.491, 6.499], [1.231, 9.031, 10.624], [3.579, 0.453, 6.008], [6.081, 9.023, 11.787], [2.006, 3.444, 6.388], [4.642, 8.762, 11.142], [9.753, 10.49, 5.857], [1.272, 7.04, 8.085], [3.799, 7.604, 11.861], [5.799, 8.831, 5.93], [3.913, 10.194, 11.346], [2.869, 7.014, 5.903], [2.077, 1.634, 11.597], [7.788, 0.97, 8.98], [6.238, 1.427, 8.769], [0.658, 9.84, 6.353], [8.267, 4.328, 10.181], [2.009, 0.063, 5.798], [10.13, 6.5, 10.076], [0.725, 9.852, 7.962], [7.775, 0.313, 10.491], [8.364, 8.261, 11.005], [3.978, 0.544, 7.586], [3.627, 3.347, 6.211], [2.014, 7.348, 14.254], [10.524, 0.797, 10.149], [5.976, 8.555, 7.523], [4.214, 4.76, 5.612], [7.401, 4.099, 7.722], [2.2, 6.186, 13.126], [-0.138, 7.959, 12.444], [4.112, 2.015, 9.926], [9.438, 7.106, 11.423], [0.942, 5.971, 9.263], [7.585, 9.58, 11.556], [6.596, 4.696, 12.375], [1.007, 10.198, 9.477], [8.997, 5.902, 12.393], [4.566, 9.791, 5.447], [4.319, 6.324, 6.107], [10.084, 2.723, 11.942], [2.119, 5.966, 10.388], [6.528, 4.377, 21.723], [9.115, 2.624, 22.822], [3.865, 9.626, 22.814], [5.183, 6.203, 18.992], [9.117, 9.623, 22.819], [7.968, 0.877, 23.247], [5.119, 6.125, 21.238], [2.397, 6.126, 21.434], [1.281, 4.377, 21.725], [7.732, 7.934, 17.856], [3.753, 0.778, 19.409], [-0.054, 2.878, 18.914], [9.114, 6.122, 22.821], [5.159, 4.38, 23.198], [9.219, 7.635, 19.139], [8.654, 2.222, 18.518], [-0.092, 7.879, 23.188], [1.075, 6.705, 17.444], [0.56, 7.082, 14.882], [1.281, 7.877, 21.718], [6.434, 9.526, 17.504], [7.967, 4.377, 23.249], [5.836, 4.317, 19.469], [-0.092, 4.372, 23.195], [9.023, 4.371, 15.117], [-0.079, 1.635, 14.9], [4.972, 9.605, 19.004], [8.523, 4.026, 12.083], [6.386, 0.831, 19.534], [6.53, 7.872, 21.719], [5.762, 1.853, 17.253], [2.394, 2.629, 21.438], [8.949, 9.833, 17.842], [0.884, 2.225, 17.319], [3.119, 7.45, 15.435], [-0.13, 2.619, 21.239], [5.004, 2.472, 19.115], [7.649, 6.123, 21.428], [6.325, 7.92, 19.587], [5.116, 2.635, 21.238], [6.532, 0.877, 21.72], [2.394, 9.627, 21.426], [2.356, 0.89, 17.877], [5.157, 0.878, 23.186], [3.92, 2.632, 13.983], [7.548, 0.85, 17.712], [7.968, 7.87, 23.247], [6.437, 6.408, 17.498], [7.644, 2.628, 21.433], [2.718, 7.88, 23.245], [3.87, 7.927, 18.691], [3.865, 2.628, 22.824], [0.899, 0.9, 19.519], [1.279, 0.876, 21.72], [1.501, 4.429, 16.02], [2.718, 0.875, 23.245], [1.11, 4.403, 19.667], [-0.133, 9.628, 21.234], [5.159, 7.877, 23.19], [-0.24, 5.689, 16.101], [0.176, 6.166, 19.162], [2.717, 4.38, 23.255], [3.866, 6.127, 22.824], [0.04, 9.451, 19.076], [5.117, 9.622, 21.231], [2.114, 3.05, 13.757], [7.769, 2.553, 13.459], [1.203, 7.916, 19.675], [-0.126, 6.122, 21.241], [3.911, 10.079, 17.217], [-0.092, 0.872, 23.193], [7.641, 9.624, 21.437], [4.059, 4.998, 11.78], [4.717, 0.766, 16.142], [4.453, 4.019, 15.287], [1.241, 9.722, 17.513], [2.799, 7.35, 17.26], [3.0, 1.57, 15.779], [8.908, 2.562, 14.951], [3.39, 2.946, 18.058], [9.756, 4.799, 17.959], [10.034, 9.567, 15.241], [1.954, 8.823, 13.454], [1.323, 2.652, 15.381], [8.736, 7.161, 16.282], [5.242, 0.895, 14.401], [3.711, 5.696, 17.674], [7.866, 1.082, 15.658], [6.579, 5.636, 15.014], [7.012, 0.936, 13.923], [3.234, 4.234, 16.711]]}, "run_times": ["melt and quench of 2 cells with the learned potential PET-MAD, 64 runs (163 atoms): 2,168 to 7,586 s each on 4 vCPUs (AMD EPYC, Intel Xeon).", "r²SCAN relaxation, 128 runs (163 atoms): 116 to 710 s each on 16 vCPUs (AMD EPYC, Intel Xeon).", "HSE06 single point, 4 runs (163 atoms): 454 to 679 s each on 16 vCPUs (AMD EPYC)."]}